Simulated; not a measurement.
{"formula": "Zr5Si3", "space_group": "I4/mcm", "property": "electric field gradients and quadrupole couplings", "method": {"name": "r²SCAN", "program": "dft", "known_error": "In our tests on 74 crystals, 83 quadrupole couplings of various elements lay typically 10% from the measured ones, and within 25% four times in five, though small ones can be far off."}, "notes": ["The gradients are for atoms at rest. Vzz is the tensor's principal value of largest size. A coupling is the size of eQVzz/h, for the isotope's tabulated quadrupole moment Q (Stone, IAEA, INDC(NDS)-0833, 2021). A site's number counts its element's sites in the structure's order."], "caution": "Some of these results are doubtful; see the notes after them.", "structure": {"cell": {"a": 6.999, "c": 12.485}, "sites": [["Zr", "4c", 0, 0, 0], ["Zr", "16l", 0.1663, 0.6663, 0.1473], ["Si", "4a", 0, 0, 0.25], ["Si", "8h", 0.3731, 0.8731, 0]], "relaxed_in": "r²SCAN", "starting_structure": "a calculated one from the Alexandria database"}, "values": {"sites": {"Zr1": {"Vzz_1e21_V_per_m2": 12.3, "asymmetry": 0.0, "Vzz_axis": "along c", "isotope": "91Zr", "quadrupole_coupling_size_MHz": 52.5, "highest_NQR_line_MHz": 15.7}, "Zr2": {"Vzz_1e21_V_per_m2": 1.21, "asymmetry": 0.82, "Vzz_axis": "at 38° to its shortest bond (to Si)", "isotope": "91Zr", "quadrupole_coupling_size_MHz": 5.17, "highest_NQR_line_MHz": 1.41}, "Si1": {"Vzz_1e21_V_per_m2": 0.86, "asymmetry": 0.0}, "Si2": {"Vzz_1e21_V_per_m2": 2.74, "asymmetry": 0.72}}}, "ground_state": {"method": "r²SCAN", "program": "dft", "energy_above_hull_meV_per_atom": 55, "magnetic_order": "none"}, "notes_on_the_results": {"notes": ["At Si1 and Si2, a coarser mesh of k-points may change the gradient by up to a quarter, or by 0.04 × 10²¹ V/m² where it is small.", "Where the asymmetry is near 1, Vzz's sign and axis say little.", "The remaining notes are on the crystal's structure and ground state.", "Another structure of this formula, a measured one (COD 1540890) in space group P6_3/mcm, lies 32 meV per atom below the crystal."]}, "run_times": {"this_property": ["r²SCAN single point with electric field gradients (16 atoms, 600 k-points): 9 s on 16 vCPUs (AMD EPYC).", "r²SCAN single point with electric field gradients (16 atoms, 288 k-points): 16 s on 4 vCPUs (AMD EPYC).", "Together these used 3.5 vCPU-minutes."]}}